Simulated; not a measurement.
{"formula": "CuInTe2", "space_group": "I-42d", "property": "vacancy", "of": {"defect": "Cu vacancy", "charge": 0}, "method": {"name": "r²SCAN+rVV10 supercell, relaxed in a fixed cell", "program": "dft", "known_error": "In 25 pure metals the vacancy's energy was 0.3 eV from the measured one on average and up to 1.1 eV off, and five vacancies other than O's in compounds with a gap were 0.2 to 1.1 eV too low; no alloy or metallic compound was checked, and of magnetic compounds only two oxides, whose O vacancies were 0.3 and 0.9 eV too high."}, "notes": ["It is in a supercell of 64 atoms that repeats every 12.4 Å.", "In the compound the chemical potential of Cu is at most its element's, and wherever it is lower, the vacancy costs less by as much.", "This functional tends to spread holes that may really be localised, with a distortion and a deep level, and no starting structure was made to localise a single one.", "Only the neutral defect was calculated, though in a crystal with a gap a charged one may cost less.", "The values leave out spin–orbit coupling.", "The remaining notes are on the crystal's structure and ground state.", "The ground state's two gaps alone don't show whether spin–orbit coupling has inverted the bands.", "r²SCAN+rVV10 puts Cu's and Ag's filled d levels too high, so such a compound's gap is typically 0.6 to 1.1 eV too narrow, and can close.", "With spin–orbit coupling a gap in r²SCAN+rVV10 is usually too narrow, unless the bands are inverted, so it needn't be nearer the real one than the gap without."], "caution": "Some of these results are doubtful; see the notes after them.", "structure": {"cell": {"a": 6.197, "c": 12.416}, "sites": [["Cu", "4a", 0, 0, 0], ["In", "4b", 0, 0, 0.5], ["Te", "8d", 0.2157, 0.25, 0.125]], "relaxed_in": "r²SCAN+rVV10", "starting_structure": "a measured one from the Crystallography Open Database"}, "values": {"formation_energy_with_its_atom_put_in_its_element_eV": 0.13, "the_same_with_no_atom_moved_eV": 0.29, "element_as": "fcc Cu (space group Fm-3m)", "change_of_net_moment_muB": null}, "ground_state": {"method": "r²SCAN+rVV10", "program": "dft", "energy_above_hull_meV_per_atom": 0, "magnetic_order": "none"}, "notes_on_the_results": {"notes": ["Relaxing moves the nearest atoms: 4 Te by 0.12 Å inwards.", "It has no moment in this cell, where both spins share an odd number of electrons equally, though a lone vacancy would have at least one unpaired. The crystal's gap in r²SCAN+rVV10 is 0.46 eV, and the vacancy leaves 1.0 holes in the valence band or near it. Electrons or holes crowd the band of so small a cell, and an estimate of that, 0.13 eV, has been taken off the energy. Even so, the vacancy's energy can lie 0.5 eV from a lone one's.", "A learned potential (PET-OMat) gave DFT its first guess, and found no other low minimum by pushing the atoms around this vacancy. Two further starting structures for DFT had a new bond between two of the vacancy's anions. Those gave no clearly lower form."]}, "run_times": {"this_property": ["The learned potential PET-OMat, relaxations of a supercell with a vacancy (63 atoms, 1 defect position): 24 s on 16 vCPUs (Intel Xeon).", "r²SCAN+rVV10 relaxation in a fixed cell, 4 runs (9 k-points): from 61 s (64 atoms, 4 steps) to 2.4 min (63 atoms, 7 steps) on 16 vCPUs (AMD EPYC), summing to 6.7 min.", "r²SCAN+rVV10 single point, 8 runs (63 atoms): from 34 s (9 k-points) to 2.4 min (9 k-points, spin-polarised) on 16 vCPUs (AMD EPYC), summing to 13 min.", "r²SCAN+rVV10 single point (8 atoms, 72 k-points): 10 s on 4 vCPUs (AMD EPYC).", "Together these used 5.5 vCPU-hours.", "Its runs, timed or not, include those on the perfect crystal, but not any shared ones behind its element's energy."]}}